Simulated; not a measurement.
{"material": "CoSi on CdTe(110)", "family": "semiconductors under one contact", "design": {"semiconductor": "CdTe", "face": "(110)", "contact": "CoSi"}, "name": "CoSi on CdTe(110)", "semiconductor": "CdTe", "semiconductor_face": "(110)", "contact": "CoSi", "contact_structure": "FeSi type", "contact_space_group": "P2_13", "spin": "none, so any magnetic order is left out", "terminating_element": null, "segregated_element": null, "method": "Periodic cells of alternating semiconductor and contact, each with two interfaces and its own orientation of the contact, which takes the strain. The learned potential PET-MAD chose each cell's endings and arrangement. Our DFT code then relaxed all but the semiconductor's middle in r²SCAN (PAW, 480 eV). A barrier joins r²SCAN's Fermi level to the bulk's HSE06 band edges through the electrostatic potential in that middle, with spin–orbit coupling in the valence edge. It and the interface energy are means of the cell's two interfaces. The interface energy is against the bulk semiconductor and the strained contact, whose strain energy is the learned potential's, at the chemical potentials given, which are in the middle of any range that is left free, and against the pure element for any added atoms. That with no reservoir has each cell at the potentials that favour it least, of those that the two crystals allow. A relaxation has settled once its forces are under 0.12 eV/Å and the next step promises under 0.03 eV, or once they are under 0.35 eV/Å and two steps have gained under 0.03 eV.", "check_against_measurements": {"summary": "The calculated electron barriers were compared with 84 published values, for cleanly laid metals and a few silicides on 16 semiconductors, and their difference between two semiconductors under one contact was 0.42 eV off (root mean square), or 0.38 eV without two partly finished cases. Diamond, SiC, GaN and ZnO were then set aside, as their barriers had been 0.6 to 1.2 eV off in separate checks of changing the contact, and on the other eleven it was 0.30 eV off, against 0.58 eV for predicting none, with barriers that were 0.16 eV too low on average, and nearly 0.4 eV on ZnS, ZnTe and CdTe. The difference between two contacts on one III–V crystal was worse than predicting none, and so was that between two nitrides or other such compounds on Si or Ge. On Ge, counting a later comparison, six of the seven contacts that were calculated under 0.35 eV measure 0.49 to 0.60. The ordered alloys, InAs, GaSb, AlSb, AlP, BP, BAs, BeTe, CdSe, the polar faces of CdS, compound contacts on any of these but Si and Ge, hole barriers, interface energies and the effect of changing the face are unchecked.", "properties": {"electron barrier": {"bar": "missed, with an error in a change of 0.42 eV, against a bar of 0.40 and 1.50 for predicting no change, once two partly finished cases are counted", "least_change_taken_as_resolved": "0.45 eV"}}, "failed": {"a barrier's change between two contacts on one III–V crystal": "an error in a change of 0.22 eV, against a bar of 0.40 and 0.17 for predicting no change", "a barrier's change between two nitrides or other such compounds on Si or Ge": "an error in a change of 0.36 eV, against a bar of 0.40 and 0.26 for predicting no change"}}, "notes": ["every interface is clean and at 0 K; the search lets the outer 3 to 4 Å of each crystal mix, which for a reactive metal can take up most or all of the contact, as that may be only 11 Å thick", "the search is short and can miss the lowest arrangement, and the barriers have no image lowering or band bending", "the k-mesh is shifted to leave out the zone's centre, so states at a band's very edge aren't sampled; a negative barrier means that the Fermi level lies in the band, and its size is rough", "VASP supplied the band edges' small steps from the k-mesh to the true extrema, and the spin–orbit shift"], "caution": "Some of these results are doubtful; see the notes after them.", "electron_barrier_eV": 0.03, "hole_barrier_eV": 1.21, "hse06_band_gap_eV": 1.24, "interface_energy_J_per_m2": 1.78, "interface_energy_with_no_reservoir_J_per_m2": 1.95, "values_are": "means over the cells", "cells_without_a_result": 0, "barrier_standard_error_eV": 0.08, "barrier_standard_error_is": "from the 0.14 eV by which such a contact's cells usually scatter", "chemical_potentials_against_the_elements_eV": {"Cd": -0.57, "Te": -0.57, "Co": -0.49, "Si": -0.49}, "cells": [{"contact_face": "(110)", "contact_strains_percent": [5.8, 5.8], "area_angstrom2": 60.9, "formula": "Cd24Co30Si30Te24", "electron_barrier_eV": 0.07, "hole_barrier_eV": 1.18, "interface_energy_J_per_m2": 1.65, "rough_electron_barriers_at_the_semiconductors_upper_and_lower_faces_from_the_field_in_its_middle_eV": [-0.05, 0.18], "k_mesh": [4, 4, 1], "largest_force_eV_per_angstrom": 0.104, "relaxation_settled": true, "thickest_mixed_layer_angstrom": 0.0, "contact_atoms": 60, "contact_atoms_over_3.6_angstrom_from_the_semiconductors": 38, "structure_from_the_learned_potential": {"lattice_angstrom": [[4.639, 6.561, 0.0], [-4.639, 6.561, 0.0], [-0.798, 3.56, 39.268]], "species": ["Co", "Co", "Si", "Si", "Si", "Si", "Si", "Si", "Co", "Co", "Si", "Si", "Co", "Co", "Co", "Co", "Si", "Si", "Cd", "Cd", "Te", "Te", "Te", "Te", "Cd", "Cd", "Te", "Te", "Cd", "Cd", "Te", "Te", "Cd", "Cd", "Te", "Te", "Cd", "Cd", "Te", "Te", "Cd", "Cd", "Te", "Te", "Cd", "Cd", "Te", "Te", "Cd", "Cd", "Te", "Te", "Cd", "Cd", "Te", "Te", "Cd", "Cd", "Cd", "Cd", "Te", "Te", "Te", "Te", "Cd", "Cd", "Si", "Si", "Co", "Co", "Si", "Si", "Co", "Co", "Co", "Co", "Si", "Si", "Co", "Co", "Si", "Si", "Si", "Si", "Co", "Co", "Si", "Si", "Co", "Co", "Co", "Co", "Si", "Si", "Co", "Co", "Si", "Si", "Si", "Si", "Co", "Co", "Si", "Si", "Co", "Co", "Co", "Co"], "cartesian_positions_angstrom": [[0.064, 5.439, -15.871], [0.064, 11.999, -15.871], [-1.317, 3.493, -15.779], [-1.317, 10.053, -15.779], [-2.208, 6.147, -15.284], [2.431, 6.147, -15.284], [0.134, 1.299, -14.8], [0.135, 7.86, -14.801], [2.352, 8.496, -14.35], [-2.288, 8.496, -14.35], [1.09, 10.527, -14.311], [1.09, 3.966, -14.312], [-1.217, 4.629, -13.754], [-1.217, 11.19, -13.755], [1.013, 6.168, -13.503], [-3.626, 6.168, -13.503], [3.313, 6.831, -13.062], [-1.326, 6.831, -13.062], [2.47, 9.371, -11.865], [-2.171, 9.367, -11.865], [0.183, 11.352, -11.436], [0.185, 4.79, -11.436], [-2.35, 8.213, -9.305], [2.289, 8.214, -9.306], [4.577, 6.593, -9.205], [-0.061, 6.592, -9.206], [0.009, 11.469, -6.943], [0.009, 4.908, -6.943], [-2.306, 9.841, -6.95], [-2.306, 3.281, -6.95], [-2.32, 8.201, -4.639], [2.32, 8.201, -4.639], [-4.639, 6.561, -4.639], [0.0, 6.561, -4.639], [0.0, 11.481, -2.32], [0.0, 4.92, -2.32], [-2.32, 9.841, -2.32], [-2.32, 3.28, -2.32], [-2.32, 8.201, 0.0], [2.32, 8.201, 0.0], [-4.639, 6.561, 0.0], [0.0, 6.561, 0.0], [0.0, 11.481, 2.32], [0.0, 4.92, 2.32], [-2.32, 9.841, 2.32], [-2.32, 3.28, 2.32], [-2.32, 8.201, 4.639], [2.32, 8.201, 4.639], [-4.639, 6.561, 4.639], [0.0, 6.561, 4.639], [-0.007, 11.504, 6.992], [-0.007, 4.944, 6.992], [-2.321, 9.879, 6.897], [-2.321, 3.318, 6.898], [-2.384, 8.204, 9.211], [2.256, 8.204, 9.212], [-0.078, 6.579, 9.315], [4.561, 6.579, 9.315], [2.42, 3.384, 11.391], [-2.218, 3.384, 11.39], [0.065, 4.988, 11.691], [0.064, 11.548, 11.691], [-2.329, 8.133, 13.646], [2.309, 8.132, 13.644], [3.502, 5.525, 14.244], [-1.141, 5.523, 14.244], [-0.579, 1.615, 15.476], [-0.577, 8.175, 15.476], [1.502, 8.815, 15.995], [1.5, 2.255, 15.995], [0.3, 10.751, 16.076], [0.3, 4.192, 16.076], [2.642, 4.771, 16.646], [-1.998, 4.772, 16.646], [0.22, 6.449, 16.777], [0.219, 13.009, 16.777], [2.486, 7.014, 17.308], [-2.153, 7.014, 17.307], [-0.761, 2.449, 17.506], [-0.762, 9.009, 17.505], [1.708, 9.738, 18.045], [1.708, 3.177, 18.045], [-0.638, 11.369, 18.4], [-0.638, 4.808, 18.4], [1.55, 5.552, 18.943], [-3.089, 5.552, 18.942], [0.175, 7.458, 18.946], [0.175, 0.898, 18.946], [2.593, 8.1, 19.6], [-2.046, 8.1, 19.6], [0.271, 3.137, 19.811], [0.271, 9.698, 19.811], [-2.137, 3.772, 20.453], [2.502, 3.772, 20.453], [-0.764, 5.707, 20.471], [3.875, 5.707, 20.471], [-2.952, 6.472, 21.018], [1.687, 6.472, 21.018], [-0.636, 1.478, 21.373], [-0.636, 8.039, 21.373], [1.559, 2.24, 21.921], [1.559, 8.801, 21.921], [0.178, 4.191, 21.978], [0.178, 10.752, 21.978], [2.585, 4.828, 22.603], [-2.054, 4.828, 22.603], [0.276, 12.977, 22.794], [0.276, 6.416, 22.794]]}, "structure_relaxed_in_r2scan": {"lattice_angstrom": [[4.639, 6.561, 0.0], [-4.639, 6.561, 0.0], [-0.805, 3.588, 39.237]], "species": ["Co", "Co", "Si", "Si", "Si", "Si", "Si", "Si", "Co", "Co", "Si", "Si", "Co", "Co", "Co", "Co", "Si", "Si", "Cd", "Cd", "Te", "Te", "Te", "Te", "Cd", "Cd", "Te", "Te", "Cd", "Cd", "Te", "Te", "Cd", "Cd", "Te", "Te", "Cd", "Cd", "Te", "Te", "Cd", "Cd", "Te", "Te", "Cd", "Cd", "Te", "Te", "Cd", "Cd", "Te", "Te", "Cd", "Cd", "Te", "Te", "Cd", "Cd", "Cd", "Cd", "Te", "Te", "Te", "Te", "Cd", "Cd", "Si", "Si", "Co", "Co", "Si", "Si", "Co", "Co", "Co", "Co", "Si", "Si", "Co", "Co", "Si", "Si", "Si", "Si", "Co", "Co", "Si", "Si", "Co", "Co", "Co", "Co", "Si", "Si", "Co", "Co", "Si", "Si", "Si", "Si", "Co", "Co", "Si", "Si", "Co", "Co", "Co", "Co"], "cartesian_positions_angstrom": [[0.062, 5.45, -15.86], [0.061, 12.011, -15.86], [-1.298, 3.456, -15.782], [-1.298, 10.017, -15.782], [-2.221, 6.114, -15.316], [2.418, 6.114, -15.316], [0.152, 1.28, -14.822], [0.153, 7.841, -14.822], [2.356, 8.468, -14.326], [-2.283, 8.468, -14.326], [1.081, 10.529, -14.347], [1.081, 3.968, -14.347], [-1.231, 4.588, -13.765], [-1.231, 11.149, -13.765], [1.023, 6.156, -13.504], [-3.616, 6.156, -13.504], [3.332, 6.774, -13.141], [-1.307, 6.774, -13.141], [2.458, 9.402, -11.893], [-2.181, 9.402, -11.893], [0.156, 11.409, -11.425], [0.157, 4.848, -11.425], [-2.349, 8.231, -9.29], [2.289, 8.231, -9.29], [4.577, 6.603, -9.201], [-0.062, 6.603, -9.201], [0.013, 11.477, -6.925], [0.013, 4.916, -6.925], [-2.303, 9.846, -6.962], [-2.303, 3.286, -6.962], [-2.32, 8.201, -4.639], [2.32, 8.201, -4.639], [-4.639, 6.561, -4.639], [0.0, 6.561, -4.639], [0.0, 11.481, -2.32], [0.0, 4.92, -2.32], [-2.32, 9.841, -2.32], [-2.32, 3.28, -2.32], [-2.32, 8.201, 0.0], [2.32, 8.201, 0.0], [-4.639, 6.561, 0.0], [0.0, 6.561, 0.0], [0.0, 11.481, 2.32], [0.0, 4.92, 2.32], [-2.32, 9.841, 2.32], [-2.32, 3.28, 2.32], [-2.32, 8.201, 4.639], [2.32, 8.201, 4.639], [-4.639, 6.561, 4.639], [0.0, 6.561, 4.639], [-0.006, 11.51, 6.984], [-0.006, 4.949, 6.984], [-2.323, 9.871, 6.923], [-2.323, 3.31, 6.923], [-2.359, 8.21, 9.222], [2.28, 8.21, 9.222], [-0.052, 6.576, 9.331], [4.587, 6.576, 9.331], [2.447, 3.394, 11.421], [-2.192, 3.394, 11.42], [0.092, 5.002, 11.692], [0.092, 11.563, 11.692], [-2.289, 8.131, 13.66], [2.349, 8.13, 13.659], [3.46, 5.51, 14.282], [-1.181, 5.51, 14.281], [-0.54, 1.625, 15.507], [-0.539, 8.185, 15.507], [1.523, 8.833, 15.995], [1.522, 2.272, 15.994], [0.335, 10.77, 16.12], [0.335, 4.21, 16.12], [2.663, 4.746, 16.633], [-1.977, 4.746, 16.633], [0.187, 6.435, 16.775], [0.187, 12.996, 16.775], [2.474, 7.003, 17.317], [-2.165, 7.003, 17.317], [-0.766, 2.492, 17.512], [-0.766, 9.052, 17.511], [1.715, 9.733, 18.064], [1.715, 3.172, 18.064], [-0.656, 11.368, 18.417], [-0.656, 4.807, 18.417], [1.546, 5.52, 18.919], [-3.093, 5.52, 18.919], [0.172, 7.451, 18.932], [0.172, 0.89, 18.932], [2.579, 8.085, 19.569], [-2.06, 8.085, 19.568], [0.252, 3.121, 19.814], [0.252, 9.681, 19.814], [-2.133, 3.758, 20.455], [2.506, 3.758, 20.455], [-0.771, 5.733, 20.457], [3.868, 5.733, 20.457], [-2.962, 6.461, 20.995], [1.677, 6.461, 20.995], [-0.65, 1.475, 21.364], [-0.65, 8.036, 21.364], [1.563, 2.19, 21.897], [1.563, 8.75, 21.897], [0.171, 4.19, 21.943], [0.171, 10.751, 21.943], [2.554, 4.83, 22.587], [-2.086, 4.83, 22.587], [0.271, 12.97, 22.786], [0.27, 6.409, 22.786]]}}, {"contact_face": "(110)", "contact_strains_percent": [5.8, 5.8], "area_angstrom2": 91.3, "formula": "Cd36Co46Si43Te38", "electron_barrier_eV": 0.01, "hole_barrier_eV": 1.23, "interface_energy_J_per_m2": 1.82, "rough_electron_barriers_at_the_semiconductors_upper_and_lower_faces_from_the_field_in_its_middle_eV": [0.16, -0.14], "k_mesh": [4, 2, 1], "largest_force_eV_per_angstrom": 0.073, "relaxation_settled": true, "thickest_mixed_layer_angstrom": 0.0, "contact_atoms": 89, "contact_atoms_over_3.6_angstrom_from_the_semiconductors": 57, "structure_from_the_learned_potential": {"lattice_angstrom": [[4.639, 6.561, 0.0], [-9.278, 6.561, 0.0], [-0.209, 3.836, 39.425]], "species": ["Si", "Si", "Si", "Si", "Si", "Si", "Co", "Co", "Co", "Si", "Si", "Si", "Co", "Co", "Co", "Co", "Co", "Co", "Si", "Si", "Si", "Co", "Co", "Co", "Si", "Te", "Cd", "Te", "Cd", "Te", "Cd", "Te", "Cd", "Te", "Te", "Cd", "Te", "Cd", "Te", "Te", "Te", "Cd", "Cd", "Cd", "Te", "Te", "Te", "Cd", "Cd", "Cd", "Te", "Te", "Te", "Cd", "Cd", "Cd", "Te", "Te", "Te", "Cd", "Cd", "Cd", "Te", "Te", "Te", "Cd", "Cd", "Cd", "Te", "Te", "Te", "Cd", "Cd", "Cd", "Te", "Te", "Te", "Cd", "Cd", "Cd", "Cd", "Te", "Cd", "Cd", "Te", "Te", "Te", "Cd", "Te", "Cd", "Cd", "Te", "Te", "Cd", "Cd", "Te", "Te", "Cd", "Te", "Si", "Co", "Si", "Si", "Co", "Co", "Co", "Co", "Co", "Co", "Si", "Si", "Co", "Co", "Co", "Si", "Si", "Si", "Si", "Si", "Si", "Si", "Si", "Si", "Co", "Co", "Si", "Co", "Co", "Co", "Co", "Co", "Co", "Co", "Si", "Si", "Si", "Co", "Co", "Co", "Si", "Si", "Si", "Si", "Si", "Si", "Co", "Co", "Co", "Si", "Si", "Si", "Co", "Co", "Co", "Co", "Co", "Co", "Si", "Si", "Si", "Co", "Co", "Co"], "cartesian_positions_angstrom": [[-2.835, 7.574, -15.9], [-1.265, 3.267, -15.882], [-4.408, 12.047, -15.85], [-5.178, 9.319, -15.515], [2.582, 7.124, -15.522], [-3.676, 4.879, -15.499], [1.165, 8.957, -15.021], [2.716, 4.603, -14.961], [-5.109, 6.684, -14.923], [-6.441, 4.716, -14.883], [-0.287, 6.977, -14.822], [1.322, 2.69, -14.792], [-1.587, 8.965, -14.314], [-7.879, 6.874, -14.27], [-0.129, 4.718, -14.266], [-3.921, 10.682, -14.147], [-2.448, 6.265, -14.116], [-0.848, 1.985, -14.056], [-3.65, 8.2, -13.638], [-2.165, 3.872, -13.619], [3.95, 6.072, -13.531], [1.683, 6.828, -13.495], [-5.775, 8.823, -13.434], [-4.465, 4.347, -13.411], [0.308, 8.644, -12.973], [-6.112, 6.45, -12.574], [1.144, 2.313, -12.04], [0.808, 5.179, -11.874], [-2.009, 9.763, -11.826], [-4.918, 10.583, -11.766], [-1.734, 1.734, -11.64], [-2.968, 5.438, -11.616], [-0.142, 6.448, -9.5], [-7.087, 8.227, -9.365], [-2.182, 8.427, -9.328], [-4.564, 6.829, -9.408], [2.255, 8.068, -9.001], [0.01, 0.155, -8.582], [-4.597, 5.093, -7.093], [-4.639, 11.235, -6.787], [-0.023, 4.987, -7.04], [-2.132, 9.878, -6.891], [-7.099, 9.799, -6.962], [-2.332, 3.414, -6.847], [-2.32, 8.201, -4.639], [-6.959, 8.201, -4.639], [-2.32, 1.64, -4.639], [-4.639, 6.561, -4.639], [-9.278, 6.561, -4.639], [0.0, 6.561, -4.639], [-4.639, 4.92, -2.32], [-4.639, 11.481, -2.32], [0.0, 4.92, -2.32], [-2.32, 9.841, -2.32], [-6.959, 9.841, -2.32], [-2.32, 3.28, -2.32], [-2.32, 8.201, 0.0], [-6.959, 8.201, 0.0], [-2.32, 1.64, 0.0], [-4.639, 6.561, 0.0], [-9.278, 6.561, 0.0], [0.0, 6.561, 0.0], [-4.639, 4.92, 2.32], [-4.639, 11.481, 2.32], [0.0, 4.92, 2.32], [-2.32, 9.841, 2.32], [-6.959, 9.841, 2.32], [-2.32, 3.28, 2.32], [-2.32, 8.201, 4.639], [-6.959, 8.201, 4.639], [-2.32, 1.64, 4.639], [-4.639, 6.561, 4.639], [-9.278, 6.561, 4.639], [0.0, 6.561, 4.639], [-4.695, 4.859, 6.891], [-4.664, 11.493, 6.953], [-0.007, 4.939, 7.01], [-2.38, 9.812, 6.951], [-6.983, 9.846, 6.954], [-2.329, 3.291, 6.95], [-0.007, 0.153, 9.147], [-2.393, 8.013, 9.158], [-4.779, 6.487, 9.172], [0.045, 6.568, 9.35], [-2.344, 1.729, 9.347], [-6.968, 8.284, 9.357], [-4.703, 11.485, 11.365], [-2.528, 9.684, 11.373], [-4.862, 4.79, 11.426], [-2.364, 3.463, 11.615], [2.238, 3.35, 11.718], [-0.036, 5.063, 11.817], [-3.052, 7.791, 13.619], [-5.512, 6.42, 13.769], [-3.811, 12.248, 13.848], [-2.108, 1.586, 13.935], [-7.152, 8.762, 14.347], [0.518, 5.772, 14.53], [-0.594, 9.91, 14.736], [-3.591, 9.75, 15.577], [-6.769, 4.968, 15.676], [-0.351, 1.038, 15.741], [-2.051, 5.384, 15.744], [-3.359, 7.412, 16.2], [-1.802, 2.973, 16.207], [-4.829, 11.88, 16.257], [-5.656, 9.186, 16.393], [2.128, 6.922, 16.425], [-4.09, 4.671, 16.443], [2.319, 4.538, 16.857], [-5.463, 6.62, 16.862], [-0.084, 5.072, 16.99], [-7.735, 7.271, 17.026], [-1.491, 9.362, 17.026], [0.789, 8.779, 17.029], [-1.474, 7.091, 17.485], [0.067, 2.757, 17.503], [-3.082, 11.519, 17.656], [-3.851, 8.744, 17.935], [-2.278, 4.307, 17.971], [3.879, 6.544, 18.006], [1.1, 6.451, 18.452], [-6.62, 8.662, 18.456], [-3.737, 6.212, 18.488], [-5.254, 10.613, 18.534], [-5.094, 4.264, 18.515], [-2.14, 1.843, 18.571], [-0.287, 8.482, 19.163], [1.251, 4.152, 19.124], [-6.489, 6.332, 19.165], [-2.554, 10.112, 19.359], [-1.019, 5.775, 19.347], [0.527, 1.431, 19.349], [-2.367, 7.664, 19.957], [-0.81, 3.318, 19.983], [-3.911, 12.062, 20.019], [-4.666, 8.327, 20.012], [-3.117, 3.957, 20.027], [3.069, 6.135, 20.054], [-4.634, 6.005, 20.549], [1.542, 8.192, 20.594], [-6.202, 10.376, 20.57], [-0.699, 9.833, 20.944], [0.833, 5.482, 20.935], [-6.915, 7.681, 20.925], [-6.792, 5.086, 21.476], [-0.603, 7.298, 21.479], [0.925, 2.941, 21.496], [-3.54, 9.712, 21.503], [-1.991, 5.368, 21.499], [-0.441, 0.986, 21.513], [-1.832, 3.043, 22.136], [-4.934, 11.746, 22.172], [-3.38, 7.408, 22.122], [-4.114, 4.695, 22.336], [2.071, 6.887, 22.366], [-5.683, 9.06, 22.351], [0.73, 8.776, 23.053], [2.252, 4.408, 23.026], [-5.462, 6.566, 22.962], [-1.563, 9.434, 23.006], [-0.01, 5.106, 23.027], [-7.751, 7.202, 22.988]]}, "structure_relaxed_in_r2scan": {"lattice_angstrom": [[4.639, 6.561, 0.0], [-9.278, 6.561, 0.0], [-0.212, 3.867, 39.384]], "species": ["Si", "Si", "Si", "Si", "Si", "Si", "Co", "Co", "Co", "Si", "Si", "Si", "Co", "Co", "Co", "Co", "Co", "Co", "Si", "Si", "Si", "Co", "Co", "Co", "Si", "Te", "Cd", "Te", "Cd", "Te", "Cd", "Te", "Cd", "Te", "Te", "Cd", "Te", "Cd", "Te", "Te", "Te", "Cd", "Cd", "Cd", "Te", "Te", "Te", "Cd", "Cd", "Cd", "Te", "Te", "Te", "Cd", "Cd", "Cd", "Te", "Te", "Te", "Cd", "Cd", "Cd", "Te", "Te", "Te", "Cd", "Cd", "Cd", "Te", "Te", "Te", "Cd", "Cd", "Cd", "Te", "Te", "Te", "Cd", "Cd", "Cd", "Cd", "Te", "Cd", "Cd", "Te", "Te", "Te", "Cd", "Te", "Cd", "Cd", "Te", "Te", "Cd", "Cd", "Te", "Te", "Cd", "Te", "Si", "Co", "Si", "Si", "Co", "Co", "Co", "Co", "Co", "Co", "Si", "Si", "Co", "Co", "Co", "Si", "Si", "Si", "Si", "Si", "Si", "Si", "Si", "Si", "Co", "Co", "Si", "Co", "Co", "Co", "Co", "Co", "Co", "Co", "Si", "Si", "Si", "Co", "Co", "Co", "Si", "Si", "Si", "Si", "Si", "Si", "Co", "Co", "Co", "Si", "Si", "Si", "Co", "Co", "Co", "Co", "Co", "Co", "Si", "Si", "Si", "Co", "Co", "Co"], "cartesian_positions_angstrom": [[-2.836, 7.54, -15.9], [-1.261, 3.221, -15.886], [-4.43, 12.034, -15.853], [-5.182, 9.324, -15.509], [2.594, 7.108, -15.508], [-3.684, 4.87, -15.477], [1.215, 8.949, -15.035], [2.736, 4.616, -14.955], [-5.122, 6.678, -14.895], [-6.42, 4.685, -14.873], [-0.302, 6.95, -14.824], [1.315, 2.693, -14.801], [-1.589, 8.921, -14.305], [-7.884, 6.867, -14.281], [-0.117, 4.692, -14.251], [-3.907, 10.696, -14.146], [-2.467, 6.245, -14.077], [-0.826, 1.983, -14.018], [-3.632, 8.212, -13.652], [-2.155, 3.874, -13.65], [3.956, 6.103, -13.526], [1.669, 6.854, -13.472], [-5.72, 8.848, -13.395], [-4.455, 4.303, -13.376], [0.295, 8.632, -13.012], [-6.116, 6.515, -12.577], [1.137, 2.309, -12.07], [0.83, 5.202, -11.868], [-1.987, 9.912, -11.888], [-4.906, 10.656, -11.775], [-1.803, 1.801, -11.619], [-2.973, 5.334, -11.561], [-0.193, 6.437, -9.538], [-7.074, 8.182, -9.332], [-2.182, 8.46, -9.376], [-4.533, 6.81, -9.466], [2.246, 8.025, -8.959], [0.008, 0.128, -8.592], [-4.597, 5.099, -7.083], [-4.639, 11.225, -6.769], [-0.036, 4.991, -7.031], [-2.128, 9.859, -6.928], [-7.111, 9.798, -6.987], [-2.342, 3.408, -6.871], [-2.32, 8.201, -4.639], [-6.959, 8.201, -4.639], [-2.32, 1.64, -4.639], [-4.639, 6.561, -4.639], [-9.278, 6.561, -4.639], [0.0, 6.561, -4.639], [-4.639, 4.92, -2.32], [-4.639, 11.481, -2.32], [0.0, 4.92, -2.32], [-2.32, 9.841, -2.32], [-6.959, 9.841, -2.32], [-2.32, 3.28, -2.32], [-2.32, 8.201, 0.0], [-6.959, 8.201, 0.0], [-2.32, 1.64, 0.0], [-4.639, 6.561, 0.0], [-9.278, 6.561, 0.0], [0.0, 6.561, 0.0], [-4.639, 4.92, 2.32], [-4.639, 11.481, 2.32], [0.0, 4.92, 2.32], [-2.32, 9.841, 2.32], [-6.959, 9.841, 2.32], [-2.32, 3.28, 2.32], [-2.32, 8.201, 4.639], [-6.959, 8.201, 4.639], [-2.32, 1.64, 4.639], [-4.639, 6.561, 4.639], [-9.278, 6.561, 4.639], [0.0, 6.561, 4.639], [-4.679, 4.832, 6.865], [-4.645, 11.486, 6.952], [0.008, 4.94, 6.998], [-2.37, 9.789, 6.994], [-6.969, 9.842, 6.972], [-2.303, 3.271, 6.98], [0.026, 0.091, 9.203], [-2.399, 7.992, 9.19], [-4.765, 6.428, 9.176], [0.056, 6.578, 9.348], [-2.295, 1.702, 9.35], [-6.939, 8.254, 9.334], [-4.566, 11.435, 11.436], [-2.505, 9.468, 11.587], [-4.884, 4.676, 11.372], [-2.317, 3.523, 11.603], [2.329, 3.378, 11.656], [0.05, 5.057, 11.774], [-2.825, 7.296, 13.669], [-5.53, 6.382, 13.733], [-3.818, 12.396, 13.924], [-2.073, 1.63, 13.886], [-7.077, 8.814, 14.287], [0.59, 5.79, 14.539], [-0.612, 9.924, 14.746], [-3.594, 9.812, 15.752], [-6.77, 4.966, 15.677], [-0.436, 1.056, 15.783], [-2.086, 5.421, 15.737], [-3.366, 7.47, 16.221], [-1.844, 3.008, 16.194], [-4.835, 11.912, 16.309], [-5.686, 9.21, 16.39], [2.108, 6.898, 16.45], [-4.088, 4.673, 16.452], [2.314, 4.558, 16.89], [-5.469, 6.648, 16.872], [-0.115, 5.102, 16.956], [-7.764, 7.313, 16.995], [-1.489, 9.371, 17.047], [0.801, 8.79, 17.058], [-1.482, 7.094, 17.487], [0.042, 2.792, 17.494], [-3.069, 11.553, 17.676], [-3.846, 8.737, 17.989], [-2.28, 4.327, 17.984], [3.85, 6.558, 18.043], [1.078, 6.475, 18.455], [-6.639, 8.696, 18.466], [-3.729, 6.236, 18.477], [-5.232, 10.622, 18.526], [-5.104, 4.286, 18.521], [-2.1, 1.879, 18.57], [-0.295, 8.481, 19.158], [1.233, 4.17, 19.094], [-6.5, 6.366, 19.142], [-2.543, 10.107, 19.37], [-1.024, 5.772, 19.337], [0.54, 1.428, 19.337], [-2.368, 7.669, 19.963], [-0.815, 3.338, 19.982], [-3.913, 12.076, 20.027], [-4.716, 8.337, 20.012], [-3.169, 3.973, 20.018], [3.025, 6.125, 20.056], [-4.646, 6.015, 20.538], [1.546, 8.2, 20.574], [-6.215, 10.384, 20.559], [-0.706, 9.84, 20.944], [0.824, 5.491, 20.928], [-6.925, 7.69, 20.93], [-6.764, 5.117, 21.458], [-0.569, 7.319, 21.467], [0.942, 2.976, 21.479], [-3.543, 9.719, 21.481], [-2.001, 5.382, 21.47], [-0.441, 1.0, 21.483], [-1.84, 3.052, 22.098], [-4.935, 11.746, 22.15], [-3.384, 7.406, 22.089], [-4.116, 4.696, 22.338], [2.078, 6.894, 22.363], [-5.677, 9.066, 22.349], [0.733, 8.81, 23.02], [2.244, 4.435, 22.998], [-5.468, 6.585, 22.947], [-1.6, 9.422, 23.004], [-0.045, 5.122, 23.017], [-7.784, 7.188, 22.981]]}}, {"contact_face": "(110)", "contact_strains_percent": [5.8, 5.8], "area_angstrom2": 91.3, "formula": "Cd32Co48Si44Te34", "electron_barrier_eV": 0.02, "hole_barrier_eV": 1.23, "interface_energy_J_per_m2": 1.86, "rough_electron_barriers_at_the_semiconductors_upper_and_lower_faces_from_the_field_in_its_middle_eV": [0.07, -0.04], "k_mesh": [4, 2, 1], "largest_force_eV_per_angstrom": 0.118, "relaxation_settled": true, "thickest_mixed_layer_angstrom": 0.0, "contact_atoms": 92, "contact_atoms_over_3.6_angstrom_from_the_semiconductors": 57, "structure_from_the_learned_potential": {"lattice_angstrom": [[4.639, 6.561, 0.0], [-9.278, 6.561, 0.0], [-1.23, -0.123, 37.417]], "species": ["Si", "Si", "Si", "Si", "Si", "Si", "Co", "Co", "Co", "Si", "Si", "Si", "Co", "Co", "Co", "Co", "Co", "Co", "Si", "Si", "Si", "Co", "Co", "Co", "Si", "Si", "Cd", "Te", "Te", "Cd", "Cd", "Te", "Te", "Cd", "Te", "Cd", "Te", "Cd", "Te", "Te", "Te", "Cd", "Cd", "Cd", "Te", "Te", "Te", "Cd", "Cd", "Cd", "Te", "Te", "Te", "Cd", "Cd", "Cd", "Te", "Te", "Te", "Cd", "Cd", "Cd", "Te", "Te", "Te", "Cd", "Cd", "Cd", "Te", "Te", "Te", "Cd", "Cd", "Cd", "Te", "Te", "Te", "Cd", "Cd", "Cd", "Cd", "Cd", "Te", "Te", "Te", "Cd", "Te", "Cd", "Te", "Cd", "Te", "Te", "Co", "Co", "Co", "Si", "Si", "Si", "Co", "Co", "Co", "Co", "Co", "Co", "Si", "Si", "Si", "Co", "Co", "Co", "Si", "Si", "Si", "Si", "Si", "Si", "Co", "Si", "Si", "Co", "Co", "Si", "Co", "Co", "Co", "Co", "Co", "Co", "Si", "Si", "Si", "Co", "Co", "Co", "Si", "Si", "Si", "Si", "Si", "Si", "Co", "Co", "Co", "Si", "Si", "Si", "Co", "Co", "Co", "Co", "Co", "Co", "Si", "Si", "Si", "Co", "Co", "Co"], "cartesian_positions_angstrom": [[-6.518, 9.171, -16.021], [1.177, 7.0, -15.962], [-4.99, 4.798, -15.95], [-4.193, 7.483, -15.651], [-2.664, 3.145, -15.616], [3.546, 5.352, -15.626], [-1.264, 1.3, -15.157], [-2.804, 5.656, -15.071], [-4.301, 10.096, -15.081], [0.192, 3.257, -14.98], [-1.399, 7.561, -14.847], [-7.575, 5.509, -14.815], [0.056, 5.552, -14.373], [-7.776, 7.837, -14.369], [-1.576, 10.002, -14.334], [2.35, 3.918, -14.308], [-5.418, 6.155, -14.211], [0.742, 8.316, -14.135], [-5.67, 8.592, -13.718], [2.068, 6.381, -13.69], [-4.017, 4.168, -13.647], [-1.725, 3.428, -13.607], [-3.499, 8.005, -13.6], [-5.025, 12.451, -13.556], [-0.413, 1.548, -13.098], [-3.442, 10.181, -13.02], [-1.266, 8.474, -12.107], [-4.166, 6.224, -11.963], [-0.4, 4.878, -11.922], [1.862, 3.074, -11.789], [-2.892, 2.114, -11.7], [-4.846, 11.34, -11.268], [-2.14, 8.392, -9.348], [-0.225, 6.324, -9.308], [-7.038, 8.366, -9.286], [-9.145, 6.57, -9.073], [2.217, 7.892, -9.116], [-4.6, 6.959, -9.194], [-4.593, 5.058, -7.078], [-4.595, 11.405, -6.871], [-0.09, 4.839, -6.942], [-2.187, 9.891, -6.905], [-6.989, 9.895, -6.888], [-2.42, 3.24, -6.965], [-2.32, 8.201, -4.639], [-6.959, 8.201, -4.639], [-2.32, 1.64, -4.639], [-4.639, 6.561, -4.639], [-9.278, 6.561, -4.639], [0.0, 6.561, -4.639], [-4.639, 4.92, -2.32], [-4.639, 11.481, -2.32], [0.0, 4.92, -2.32], [-2.32, 9.841, -2.32], [-6.959, 9.841, -2.32], [-2.32, 3.28, -2.32], [-2.32, 8.201, 0.0], [-6.959, 8.201, 0.0], [-2.32, 1.64, 0.0], [-4.639, 6.561, 0.0], [-9.278, 6.561, 0.0], [0.0, 6.561, 0.0], [-4.639, 4.92, 2.32], [-4.639, 11.481, 2.32], [0.0, 4.92, 2.32], [-2.32, 9.841, 2.32], [-6.959, 9.841, 2.32], [-2.32, 3.28, 2.32], [-2.32, 8.201, 4.639], [-6.959, 8.201, 4.639], [-2.32, 1.64, 4.639], [-4.639, 6.561, 4.639], [-9.278, 6.561, 4.639], [0.0, 6.561, 4.639], [-4.707, 4.804, 6.91], [-4.587, 11.486, 6.988], [0.058, 5.016, 7.01], [-2.356, 9.684, 7.08], [-6.925, 9.954, 6.851], [-2.274, 3.369, 6.856], [-0.132, 0.476, 8.812], [0.138, 7.017, 9.002], [-6.791, 8.054, 9.014], [-2.266, 2.114, 9.351], [-2.477, 7.999, 9.442], [-4.633, 6.128, 9.393], [-5.171, 4.302, 11.613], [-6.612, 8.708, 11.656], [1.245, 6.142, 11.737], [-2.357, 8.437, 12.298], [-8.713, 6.305, 12.492], [-1.003, 3.9, 12.512], [-2.366, 11.251, 13.364], [-0.717, 6.585, 13.394], [0.63, 2.294, 13.489], [-5.635, 6.488, 13.52], [2.042, 4.179, 13.523], [0.476, 8.548, 13.555], [-4.367, 4.396, 14.075], [-5.906, 8.743, 14.098], [1.835, 6.515, 14.162], [-5.153, 11.478, 14.271], [-3.614, 7.136, 14.305], [-2.126, 2.692, 14.321], [-3.784, 9.572, 14.663], [-2.289, 5.27, 14.747], [-0.767, 0.826, 14.835], [-1.497, 8.922, 14.878], [0.0, 4.474, 14.899], [-7.721, 6.741, 14.899], [-6.208, 4.664, 15.443], [-0.033, 6.822, 15.477], [1.548, 2.463, 15.493], [-3.908, 3.068, 15.838], [-5.409, 7.437, 15.849], [2.315, 5.197, 15.864], [-5.522, 9.945, 16.381], [-2.653, 7.546, 16.362], [-4.182, 11.892, 16.371], [-4.012, 5.561, 16.395], [2.162, 7.747, 16.419], [-1.123, 3.144, 16.396], [-2.77, 9.838, 17.034], [0.314, 1.077, 17.048], [-1.246, 5.463, 17.028], [-0.532, 8.197, 17.239], [-6.698, 6.006, 17.226], [1.019, 3.809, 17.24], [-5.355, 4.102, 17.874], [-6.892, 8.468, 17.878], [0.82, 6.283, 17.881], [-3.07, 3.451, 17.906], [-4.599, 7.83, 17.908], [3.13, 5.631, 17.913], [-3.084, 5.77, 18.451], [-4.616, 10.152, 18.449], [-1.533, 1.392, 18.452], [-2.366, 8.493, 18.834], [-8.545, 6.291, 18.829], [-0.837, 4.118, 18.816], [-0.933, 6.678, 19.376], [-2.462, 11.041, 19.383], [0.622, 2.292, 19.356], [0.447, 8.608, 19.397], [-5.725, 6.415, 19.385], [1.999, 4.24, 19.392], [-5.872, 8.752, 20.018], [1.842, 6.558, 20.004], [-4.344, 4.368, 20.026], [-3.598, 7.074, 20.233], [-5.136, 11.457, 20.238], [-2.058, 2.711, 20.217], [-3.788, 9.569, 20.9], [-0.702, 0.818, 20.874], [-2.26, 5.206, 20.939], [-1.545, 8.885, 20.936], [-7.711, 6.718, 20.903], [0.008, 4.55, 20.861]]}, "structure_relaxed_in_r2scan": {"lattice_angstrom": [[4.639, 6.561, 0.0], [-9.278, 6.561, 0.0], [-1.228, -0.14, 37.378]], "species": ["Si", "Si", "Si", "Si", "Si", "Si", "Co", "Co", "Co", "Si", "Si", "Si", "Co", "Co", "Co", "Co", "Co", "Co", "Si", "Si", "Si", "Co", "Co", "Co", "Si", "Si", "Cd", "Te", "Te", "Cd", "Cd", "Te", "Te", "Cd", "Te", "Cd", "Te", "Cd", "Te", "Te", "Te", "Cd", "Cd", "Cd", "Te", "Te", "Te", "Cd", "Cd", "Cd", "Te", "Te", "Te", "Cd", "Cd", "Cd", "Te", "Te", "Te", "Cd", "Cd", "Cd", "Te", "Te", "Te", "Cd", "Cd", "Cd", "Te", "Te", "Te", "Cd", "Cd", "Cd", "Te", "Te", "Te", "Cd", "Cd", "Cd", "Cd", "Cd", "Te", "Te", "Te", "Cd", "Te", "Cd", "Te", "Cd", "Te", "Te", "Co", "Co", "Co", "Si", "Si", "Si", "Co", "Co", "Co", "Co", "Co", "Co", "Si", "Si", "Si", "Co", "Co", "Co", "Si", "Si", "Si", "Si", "Si", "Si", "Co", "Si", "Si", "Co", "Co", "Si", "Co", "Co", "Co", "Co", "Co", "Co", "Si", "Si", "Si", "Co", "Co", "Co", "Si", "Si", "Si", "Si", "Si", "Si", "Co", "Co", "Co", "Si", "Si", "Si", "Co", "Co", "Co", "Co", "Co", "Co", "Si", "Si", "Si", "Co", "Co", "Co"], "cartesian_positions_angstrom": [[-6.514, 9.193, -16.032], [1.166, 7.034, -15.97], [-4.97, 4.818, -15.956], [-4.197, 7.483, -15.655], [-2.688, 3.16, -15.612], [3.552, 5.37, -15.629], [-1.312, 1.303, -15.152], [-2.829, 5.656, -15.088], [-4.319, 10.122, -15.057], [0.212, 3.292, -14.977], [-1.405, 7.563, -14.871], [-7.581, 5.534, -14.816], [0.047, 5.577, -14.337], [-7.771, 7.876, -14.339], [-1.566, 10.06, -14.336], [2.375, 3.928, -14.324], [-5.401, 6.154, -14.196], [0.728, 8.306, -14.103], [-5.662, 8.599, -13.731], [2.043, 6.369, -13.705], [-4.029, 4.161, -13.655], [-1.714, 3.414, -13.591], [-3.506, 7.966, -13.583], [-5.07, 12.499, -13.523], [-0.426, 1.568, -13.123], [-3.407, 10.134, -13.029], [-1.242, 8.464, -12.159], [-4.13, 6.17, -11.959], [-0.414, 4.813, -11.882], [1.862, 3.045, -11.854], [-2.897, 2.102, -11.699], [-4.776, 11.352, -11.285], [-2.154, 8.397, -9.341], [-0.241, 6.32, -9.32], [-7.026, 8.365, -9.29], [-9.123, 6.568, -9.084], [2.224, 7.856, -9.104], [-4.604, 6.945, -9.222], [-4.595, 5.055, -7.059], [-4.598, 11.405, -6.863], [-0.099, 4.84, -6.92], [-2.192, 9.886, -6.922], [-6.996, 9.891, -6.918], [-2.424, 3.224, -6.998], [-2.32, 8.201, -4.639], [-6.959, 8.201, -4.639], [-2.32, 1.64, -4.639], [-4.639, 6.561, -4.639], [-9.278, 6.561, -4.639], [0.0, 6.561, -4.639], [-4.639, 4.92, -2.32], [-4.639, 11.481, -2.32], [0.0, 4.92, -2.32], [-2.32, 9.841, -2.32], [-6.959, 9.841, -2.32], [-2.32, 3.28, -2.32], [-2.32, 8.201, 0.0], [-6.959, 8.201, 0.0], [-2.32, 1.64, 0.0], [-4.639, 6.561, 0.0], [-9.278, 6.561, 0.0], [0.0, 6.561, 0.0], [-4.639, 4.92, 2.32], [-4.639, 11.481, 2.32], [0.0, 4.92, 2.32], [-2.32, 9.841, 2.32], [-6.959, 9.841, 2.32], [-2.32, 3.28, 2.32], [-2.32, 8.201, 4.639], [-6.959, 8.201, 4.639], [-2.32, 1.64, 4.639], [-4.639, 6.561, 4.639], [-9.278, 6.561, 4.639], [0.0, 6.561, 4.639], [-4.718, 4.818, 6.898], [-4.605, 11.497, 6.994], [0.039, 5.024, 7.006], [-2.366, 9.682, 7.098], [-6.945, 9.951, 6.884], [-2.291, 3.372, 6.873], [-0.157, 0.462, 8.888], [0.096, 6.991, 9.084], [-6.818, 8.038, 9.018], [-2.302, 2.103, 9.34], [-2.512, 7.991, 9.419], [-4.65, 6.096, 9.447], [-5.171, 4.224, 11.598], [-6.64, 8.703, 11.661], [1.357, 6.1, 11.733], [-2.335, 8.381, 12.339], [-8.727, 6.288, 12.493], [-1.003, 3.864, 12.538], [-2.316, 11.321, 13.318], [-0.646, 6.569, 13.358], [0.637, 2.257, 13.49], [-5.604, 6.505, 13.538], [2.057, 4.173, 13.533], [0.493, 8.533, 13.593], [-4.354, 4.399, 14.057], [-5.921, 8.74, 14.092], [1.853, 6.488, 14.181], [-5.145, 11.479, 14.288], [-3.619, 7.151, 14.313], [-2.138, 2.695, 14.332], [-3.796, 9.562, 14.706], [-2.282, 5.295, 14.749], [-0.766, 0.824, 14.865], [-1.486, 8.954, 14.88], [0.004, 4.471, 14.878], [-7.717, 6.746, 14.905], [-6.202, 4.685, 15.433], [-0.028, 6.82, 15.477], [1.55, 2.462, 15.503], [-3.926, 3.078, 15.851], [-5.408, 7.449, 15.865], [2.305, 5.183, 15.884], [-5.547, 9.931, 16.372], [-2.643, 7.546, 16.358], [-4.17, 11.88, 16.381], [-4.035, 5.562, 16.381], [2.122, 7.751, 16.411], [-1.119, 3.137, 16.398], [-2.769, 9.858, 17.004], [0.32, 1.078, 17.031], [-1.24, 5.474, 16.997], [-0.547, 8.216, 17.23], [-6.702, 6.023, 17.232], [1.002, 3.82, 17.242], [-5.359, 4.102, 17.866], [-6.895, 8.46, 17.882], [0.814, 6.281, 17.878], [-3.034, 3.459, 17.892], [-4.564, 7.846, 17.902], [3.167, 5.641, 17.901], [-3.079, 5.777, 18.426], [-4.609, 10.159, 18.438], [-1.533, 1.397, 18.439], [-2.372, 8.507, 18.823], [-8.542, 6.296, 18.825], [-0.842, 4.127, 18.806], [-0.965, 6.678, 19.355], [-2.484, 11.025, 19.371], [0.591, 2.279, 19.342], [0.457, 8.606, 19.361], [-5.721, 6.414, 19.354], [2.009, 4.241, 19.358], [-5.864, 8.769, 19.992], [1.84, 6.574, 19.969], [-4.338, 4.375, 19.982], [-3.606, 7.079, 20.218], [-5.138, 11.476, 20.24], [-2.063, 2.723, 20.221], [-3.787, 9.574, 20.887], [-0.702, 0.816, 20.865], [-2.267, 5.187, 20.906], [-1.53, 8.883, 20.935], [-7.689, 6.741, 20.901], [0.023, 4.577, 20.842]]}}], "notes_on_the_results": {"notes": ["at electron barriers under 0.12 eV the Fermi level is inside r²SCAN's own conduction band, whose electrons may hold the barrier up", "the search could add or remove atoms at the chemical potentials given, as if from a reservoir, and the interface energy includes what that gained; had the two crystals been their only source, with pure elements left over, the same cells would give 1.95 J/m², or less if those elements reacted in turn", "the calculated gap is 0.2 to 0.4 eV narrower than the measured one"]}, "run_times": ["structure search with the learned potential PET-MAD, 3 runs (108 to 163 atoms): 551 to 1,723 s each on 16 vCPUs (AMD EPYC, Intel Xeon).", "r²SCAN relaxation in our DFT code, 3 runs (108 to 163 atoms): 134 to 454 s each on 16 vCPUs (AMD EPYC, Intel Xeon).", "r²SCAN single point in our DFT code (108 atoms): 517 s on 16 vCPUs (AMD EPYC).", "r²SCAN single point in our DFT code, 2 runs (158 to 163 atoms): 293 to 347 s each on 16 vCPUs (AMD EPYC, Intel Xeon)."]}